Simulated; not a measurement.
{"formula": "Y4AgInO", "space_group": "Cmcm", "property": "Bader charges", "method": {"name": "r²SCAN, with Bader's analysis of the density", "program": "our DFT code", "known_error": "In our tests on over 100 crystals, our DFT code's and VASP's mean charges of an element differed by 0.01 e in the median, and by about 0.3 e at most, in perchlorates, where our DFT code's match a calculation with all the electrons."}, "notes": ["Sites are numbered by element in the order of the structure's list, and are given only where an element's atoms differ by 0.05 e or more.", "A Bader charge is not an oxidation state: in a salt it's usually smaller, and in an alloy it also counts how the atoms share the space.", "Our own script averages the atoms' charges, and gives any maximum of the density on a bond between two like atoms of a non-metal or metalloid to those atoms.", "Electrons between the atoms, as in an electride, count as an atom's unless the density has a maximum there.", "The remaining notes are on the crystal's structure and ground state.", "r²SCAN puts Cu's and Ag's filled d levels too high, so such a compound's gap is typically 0.6 to 1.1 eV too narrow, and can close."], "values": {"mean_charges_e": {"Y": 1.54, "Ag": -2.31, "In": -2.31, "O": -1.56}, "charges_of_unlike_sites_e": {"Y1": 1.52, "Y2": 1.6, "Y3": 1.53}, "mean_basin_volumes_Å3": {"Y": 18.1, "Ag": 39.8, "In": 43.4, "O": 13.7}}, "structure": {"cell": {"a": 6.671, "b": 15.201, "c": 6.673}, "sites": [["Y", "4c", 0, 0.065, 0.25], ["Y", "4c", 0, 0.4184, 0.25], ["Y", "8d", 0.25, 0.25, 0], ["Ag", "4c", 0, 0.8788, 0.25], ["In", "4c", 0, 0.6171, 0.25], ["O", "4c", 0, 0.2567, 0.25]], "relaxed_in": "r²SCAN", "starting_structure": "a calculated one from the Alexandria database"}, "ground_state": {"method": "r²SCAN", "program": "our DFT code", "energy_above_hull_meV_per_atom": 86, "magnetic_order": "none"}, "run_times": {"this_property": ["Our DFT code, r²SCAN single point with Bader charges (14 atoms, 288 k-points): 24 s on 16 vCPUs (Intel Xeon)."]}}